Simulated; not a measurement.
{"film": "amorphous In–Ga–Zn oxide (In:Ga:Zn = 1:4:1)", "defect": "two H in an oxygen vacancy", "method": "Plane-wave PAW DFT in VASP 6.6.1, with the potentials In_d, Ga_d_GW, Zn, O and H, at 450 eV, in a periodic amorphous cell of about 72 metal atoms, made self-consistent at the one k-point (¼, ¼, ¼). Each run begins with a rough one in PBEsol, which in a charged cell gives a BRMIX warning, as it starts from neutral atoms. Every run is a single point at a structure that r²SCAN relaxed in our DFT code, in a cell that a learned potential had quenched. A defect's structure is a minimum from a search about one site. It needn't be the lowest there, nor its charge the stable one. The cell has one defect for about 100 O, and a uniform background cancels any charge. Its O are matched to the perfect film's by the least movement, which also names any vacant site, and a distance from the defect is from the nearest of that site and its H. r²SCAN and LAK are meta-GGAs, and HSE06 is a screened hybrid. A quadrupole coupling, as NMR sees it, is C_Q = eQV_zz/h, where V_zz is the largest principal value in size of the electric field gradient at the nucleus, with the atoms at rest and no spin. η is that tensor's asymmetry, from 0 to 1, and near 1 the sign of C_Q means little. Q is 2.85783 for ²H, −25.58 for ¹⁷O, 772 for ¹¹⁵In, 107 for ⁷¹Ga and 122 for ⁶⁷Zn, in mb (Pyykkö, Mol. Phys. 116, 1328, 2018), the last good to 8%. The cores are frozen, so their polarisation is left out. The atoms described are any H, any hydroxyl's O, the nearest metal to any H on metal and, where electrons are trapped, the nearby metal or pair of metals whose spheres gain most s electrons in r²SCAN. Beside an H, those must also match the metals that hold the electrons in our DFT code. If that leaves no O or no metal, the most changed one is added, which is that within 4 Å whose 1s level the defect moves most, up or down. In, Ga and Zn count as bonded to O within 2.65, 2.35 and 2.5 Å, and to H within 2.45, 2.2 and 2.25, and H to O within 1.3.", "film's_making": "The film is modelled by 8 cubic, periodic and stoichiometric cells of 174 atoms, with no surface and no hydrogen of their own. A learned potential cooled each from a melt, at 10 K/ps from 1,900 to 700 K, at no pressure. r²SCAN relaxed the cells to zero pressure, though a cube keeps a shear stress of about 1 GPa, and aged them: it put a vacancy (neutral, and +2) or a proton at each O, or a hydride beside each metal atom, relaxed, undid that and relaxed again, and kept any form that was over 0.04 eV lower with no O–O or metal–metal bond. A wider search can still find lower ones. A sputtered or ALD film isn't made so, and its structure may differ.", "known_errors": "Against PySCF's r²SCAN with all electrons in 11 small molecules, the gradients at In, Ga and Zn were on average 10 to 12% too small with the usual potentials, and 2 to 4% with semicore ones, which free the next s and p shells. With either they were about 4% too small at O, and 3% too large at H. In four cells of amorphous InGaZnO₄, semicore potentials raised In's by 10%, Ga's by 9% and Zn's by 4%. No value here is corrected for that. In five defects' cells with the usual potentials, a cutoff of 600 eV or four k-points moved an element's in r²SCAN by under 1% on average. No larger cell was tried, and no second code has repeated a film.", "lab_check": "Against seven measured couplings of Zn, Ga and O in crystalline oxides and hydroxides, r²SCAN's median miss was 20%, which misses our bar of 15%, LAK's 20% and HSE06's 18%. r²SCAN's were 20 to 26% too small at three Ga, 43% at the one Zn, and up to 17% too large at three O. With semicore potentials, which we tried afterwards, its median miss was 18%. We found none at In or H, or in a film.", "series": "Quadrupole couplings: pairs of H in oxygen vacancies in amorphous In–Ga–Zn oxide (In:Ga:Zn = 1:4:1)", "cell": {"name": "cell 6, site 131", "atoms_with_no_defect": "In12 Ga48 Zn12 O102", "side_Å": 13.08, "film's_density_g/cm³": 5.53}, "charge": "+2", "hydrogen_is": "one H on metal and a hydroxyl", "metals_about_the_vacant_site_in_the_perfect_film": "Ga3", "atoms_within_4_Å_of_the_defect_or_described_below,_by_their_numbers_in_this_cell,_xyz_in_Å": "the vacant site: 0.54 -0.23 -0.20; H 173: 0.00 0.00 0.00; H 174: 2.26 -0.54 1.19; O 97: 2.02 -1.49 1.26; Ga 53: 0.21 -1.36 0.72; O 80: 2.63 0.97 0.50; Ga 44: -2.15 0.55 -1.23; O 154: -2.40 0.71 0.58; In 1: 3.84 -2.42 0.39; O 84: 0.71 1.06 2.56; O 92: -0.12 -2.75 -0.43; O 75: 4.87 -0.84 1.50; Ga 18: 4.50 0.97 1.34; O 124: 0.31 2.70 -0.01; Ga 52: 3.26 0.51 -1.16; O 143: -0.90 1.07 -2.38; Ga 51: 1.51 2.17 1.32; Zn 65: 0.65 2.11 -1.85; In 6: -1.28 1.40 2.16; O 102: -0.77 -1.75 2.22; O 134: 3.49 1.60 2.83; O 113: 4.03 -1.14 -1.32; O 132: 2.24 1.17 -2.50; In 11: 2.15 0.72 4.14; O 119: -2.66 -1.17 -1.57; O 107: 3.41 -3.84 1.87; Zn 63: -1.45 -2.78 -1.85; O 169: 4.90 1.29 -0.53; Zn 67: -0.77 -0.22 -3.77; O 167: -0.37 -2.16 -3.41; In 5: 2.73 -3.51 3.75; O 141: 2.74 -3.86 -0.97", "about_this_form": ["The film doesn't go back once this defect is undone, so its changes include a lasting rearrangement."], "nuclei": [{"nucleus": "²H of atom 173", "is": "an H on metal", "neighbours_(and_how_many_O_each_metal_has)": "Ga at 1.56 Å (3 O); nearest O at 2.57 and 2.72 Å", "C_Q_MHz": {"r²SCAN": 0.075, "LAK": 0.078, "HSE06": 0.076}, "η": {"r²SCAN": 0.04, "LAK": 0.04, "HSE06": 0.04}}, {"nucleus": "²H of atom 174", "is": "a hydroxyl's H", "neighbours_(and_how_many_O_each_metal_has)": "nearest O at 0.983 and 1.70 Å; its O has Ga at 1.89 Å (3 O), In at 2.22 Å (6 O)", "C_Q_MHz": {"r²SCAN": 0.233, "LAK": 0.232, "HSE06": 0.234}, "η": {"r²SCAN": 0.09, "LAK": 0.09, "HSE06": 0.09}}, {"nucleus": "¹⁷O of atom 97", "is": "a hydroxyl's O", "neighbours_(and_how_many_O_each_metal_has)": "Ga at 1.89 Å (3 O), In at 2.22 Å (6 O); H at 0.983 Å", "from_the_defect_Å": 0.98, "in_the_perfect_film": "Ga at 1.84 Å (4 O), In at 2.16 Å (5 O), In at 2.21 Å (6 O)", "moved_from_there_Å": 0.79, "in_the_perfect_film_in_r²SCAN": {"C_Q_MHz": 4.75, "η": 0.74}, "C_Q_MHz": {"r²SCAN": 4.77, "LAK": -4.67, "HSE06": 4.97}, "η": {"r²SCAN": 0.86, "LAK": 0.96, "HSE06": 0.79}}, {"nucleus": "⁷¹Ga of atom 53", "is": "the nearest metal to an H on metal", "neighbours": "O at 1.83, 1.84 and 1.89 Å; H at 1.56 Å; nearest metal Ga at 3.12 Å", "from_the_defect_Å": 1.5, "in_the_perfect_film": "O at 1.81, 1.84, 1.85 and 1.90 Å; nearest metal Ga at 3.13 Å", "moved_from_there_Å": 0.57, "in_the_perfect_film_in_r²SCAN": {"C_Q_MHz": 15.2, "η": 0.07}, "C_Q_MHz": {"r²SCAN": -19.7, "LAK": -19.5, "HSE06": -20.0}, "η": {"r²SCAN": 0.44, "LAK": 0.46, "HSE06": 0.45}}], "other_atoms_within_4_Å": {"columns": "the atom (and its neighbours), its distance from the defect in Å, C_Q in MHz in the perfect film in r²SCAN, the same here in r²SCAN, LAK and HSE06, and η here in r²SCAN", "rows": ["O 80 (Ga3) 1.70 5.43 -4.14 -3.92 -4.30 0.94", "Ga 44 (4 O) 2.54 -17.3 33.0 33.3 34.4 0.79", "O 154 (InGa2) 2.57 5.95 5.45 5.10 5.68 0.22", "In 1 (6 O) 2.58 -133 -164 -162 -170 0.97", "O 84 (In2Ga) 2.61 5.34 5.50 5.16 5.72 0.73", "O 92 (Ga2Zn) 2.62 4.91 5.02 4.64 5.22 0.14", "O 75 (In2Ga) 2.65 5.51 5.18 4.71 5.48 0.21", "Ga 18 (5 O) 2.70 -14.5 -9.1 -9.2 -9.4 0.38", "O 124 (Ga2Zn) 2.72 4.98 4.71 4.30 4.90 0.62", "Ga 52 (4 O) 2.76 13.9 26.3 26.4 27.4 0.29", "O 143 (GaZn2) 2.76 4.30 4.98 4.61 5.12 0.56", "Ga 51 (4 O) 2.81 16.2 17.3 17.3 17.6 0.70", "Zn 65 (4 O) 2.86 -13.4 8.7 8.9 8.8 0.12", "In 6 (4 O) 2.88 189 225 222 235 0.31", "O 102 (Ga2Zn) 2.93 4.88 4.84 4.42 5.07 0.36", "O 134 (InGa2) 2.96 4.22 3.41 3.16 3.59 0.73", "O 113 (InGaZn) 3.13 5.39 5.30 5.06 5.41 0.36", "O 132 (Ga2Zn) 3.18 4.59 5.20 4.78 5.41 0.53", "In 11 (5 O) 3.21 -284 246 242 256 0.99", "O 119 (Ga2Zn) 3.31 5.68 5.47 5.08 5.66 0.45", "O 107 (In2Ga, was In2Ga2) 3.56 3.70 5.01 4.65 5.23 0.15", "Zn 63 (4 O, was 5 O) 3.63 15.4 -19.7 -19.9 -20.5 0.56", "O 169 (Ga3Zn, was Ga2Zn) 3.65 4.44 3.95 3.71 4.08 0.38", "Zn 67 (4 O) 3.80 -25.9 -20.9 -21.0 -21.8 0.15", "O 167 (InGaZn2) 3.85 -2.01 -2.53 -2.38 -2.62 0.83", "In 5 (4 O, was 5 O) 3.95 -144 371 365 392 0.76", "O 141 (InGa2) 3.99 -5.27 5.44 5.15 5.60 0.97"]}, "run_times": ["r²SCAN ground state, with core levels and field gradients, in VASP, 2 runs (174 to 175 atoms): 579 to 1,802 s each on 16 vCPUs (Intel Xeon).", "LAK ground state, with core levels and field gradients, in VASP (175 atoms): 1,468 s on 16 vCPUs (Intel Xeon).", "HSE06 ground state, with core levels and field gradients, in VASP (175 atoms): 2,640 s on 16 vCPUs (AMD EPYC)."]}